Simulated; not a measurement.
{"formula": "KHfS2F", "space_group": "P2_1/m", "property": "point defect", "of": {"defect": "V on Hf's site"}, "method": {"name": "HSE06 supercell at one k-point, with the atoms held where r²SCAN left them after a search in PBEsol, and corrected for its size", "program": "VASP 6.6.1, with our DFT code for the band gap and the permittivities, and pydefect 0.10.1 for the correction", "known_error": "Twelve levels of V to Ni in five semiconductors, none an oxide or halide, lay 0.2 eV too near the valence band on average and up to 0.75."}, "notes": ["Charges from +1 to −3 were calculated, in a supercell of 50 atoms whose images lie 10.3 Å apart. There, at one mean-value k-point, away from Γ, VASP relaxed 25 defect structures with PBEsol, and then, with r²SCAN, the best at each charge that the defect held. A relaxation stops, often at its first step in the second functional, once it is predicted to gain under 4 meV more in the first or 8 meV in the second, and that gain is counted. One that runs out of steps may have up to 50 meV left. The size correction (after Kumagai and Oba) uses a static permittivity of 6 to 27 by axis.", "Only the nearest neighbours are listed, so longer bonds may be left out.", "The remaining notes are on the crystal's structure and ground state.", "The gap in r²SCAN is typically 20 to 30% too narrow, by our tests."], "caution": "Some of these results are doubtful; see the notes after them.", "structure": {"cell": {"a": 7.565, "b": 3.702, "c": 8.61, "beta": 107.87}, "sites": [["K", "2e", 0.203, 0.25, 0.3039], ["Hf", "2e", 0.3259, 0.25, 0.8231], ["S", "2e", 0.657, 0.25, 0.3662], ["S", "2e", 0.6822, 0.25, 0.9657], ["F", "2e", 0.0506, 0.25, 0.7591]], "relaxed_in": "r²SCAN", "starting_structure": "a guess, made by putting other elements into another crystal's structure, and relaxing or resizing it with learned potentials"}, "values": {"host_band_gap_eV": 2.75, "stable_charges": [1, 0, -1, -2], "transition_levels": [{"charges": "+1/0", "above_valence_band_eV": 0.34, "below_conduction_band_eV": 2.41}, {"charges": "0/-1", "above_valence_band_eV": 1.12, "below_conduction_band_eV": 1.63}, {"charges": "-1/-2", "above_valence_band_eV": 2.74, "below_conduction_band_eV": 0.01}]}, "ground_state": {"method": "r²SCAN", "program": "our DFT code", "energy_above_hull_meV_per_atom": 0, "magnetic_order": "none"}, "notes_on_the_results": {"notes": ["VASP then ran HSE06 on five of the defect's structures and on the perfect cell, with the atoms held. Those are the states that were stable in r²SCAN or might become so, with any other spin that lay lowest in PBEsol but that neither of the two could hold, and the hybrid hasn't tested any other charge. The valence-band top is the perfect cell's highest level, moved by r²SCAN's step from its k-point to the true top, and the gap of 2.7 eV is HSE06's by our DFT code. These values leave out spin–orbit coupling, which hardly changes the ground state's gap.", "As the Fermi level rises through the gap, the defect's charge goes from +1 to 0, then −1, then −2. (+1/0) lies 0.34 eV above the valence-band top and 2.41 eV below the conduction-band bottom. (0/−1) lies 1.12 eV above the valence-band top and 1.63 eV below the conduction-band bottom. (−1/−2) lies 2.74 eV above the valence-band top and 0.01 eV below the conduction-band bottom.", "Counting from the valence-band top, the study from r²SCAN's energies, in the same gap, has (+1/0) at 0.79 eV; (0/−1) at 1.45 eV; (−1/−2) at 2.71 eV.", "At a charge of +1, it has 1 F at 1.86 Å and 5 S at 2.19 to 2.66 Å, where Hf had 1 F at 1.98 Å and 5 S at 2.50 to 2.61 Å. At a charge of 0, with one unpaired electron and 87% of the atoms' spin on one V, it has 1 F at 1.86 Å and 5 S at 2.35 to 2.58 Å, where Hf had 1 F at 1.98 Å and 5 S at 2.50 to 2.61 Å. At a charge of −1, with two unpaired electrons and 95% of the atoms' spin on one V, it has 1 F at 1.90 Å and 5 S at 2.47 to 2.56 Å, where Hf had 1 F at 1.98 Å and 5 S at 2.50 to 2.61 Å. At a charge of −2, with three unpaired electrons and 95% of the atoms' spin on one V, it has 1 F at 2.00 Å and 5 S at 2.56 to 2.61 Å, where Hf had 1 F at 1.98 Å and 5 S at 2.50 to 2.61 Å.", "In HSE06 some of the charge is in a band at a charge of −3, so that state is left out.", "Where V has a partly filled d or f shell, its levels are less sure, since its structures and spins come from semilocal functionals, and a hybrid too can misplace such a shell. That near the conduction-band bottom, and at so high a charge, (−1/−2) may not lie in the gap at all, given the error of the correction for the cell's size.", "HSE06 often makes so wide a gap too narrow, by a few tenths of an eV or, in the widest, by over 2 eV, so levels may lie further from one edge or both than is given, and one just inside the true gap may be missed."]}, "run_times": {"this_property": ["Our DFT code, r²SCAN single point (10 atoms, 36 k-points): 15 s on 4 vCPUs (Intel Xeon).", "Our DFT code, HSE06 single point with band energies (10 atoms, 48 k-points, bands at 2 k-points): 1.9 min on 16 vCPUs (Intel Xeon).", "Our DFT code, r²SCAN single point with band energies (10 atoms, 80 k-points, bands at 4 k-points): 20 s on 4 vCPUs (Intel Xeon).", "Our DFT code, r²SCAN DFPT Γ-point phonons, permittivity and Born charges with their ground state (10 atoms, 72 k-points, further k-points of its own for the field's response): 42 s on 16 vCPUs (AMD EPYC).", "pydefect, finite-size charge corrections, 30 runs: 2 to 4 s each on 4 vCPUs, summing to 63 s.", "Its runs, timed or not, include those on the perfect crystal, and the semilocal search for the defect's structures."]}}